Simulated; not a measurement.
{"formula": "HfTiCoIr", "space_group": "F-43m", "property": "magnetic moments under pressure", "method": {"name": "r²SCAN, from cells of slightly less and more volume with the shape and atoms relaxed, at 0 K", "program": "dft", "known_error": "In our tests of r²SCAN on three strongly magnetic metals, the net moment's fall with pressure was within 12% of the measured one in two of them, but three times too small in YFe₂, and in 29 crystals whose d ln m/d ln V was 1 or more, another meta-GGA found no magnetic order in half, and typically differed by a factor of two in the rest."}, "notes": ["The values leave out spin–orbit coupling.", "The remaining notes are on the crystal's structure and ground state.", "r²SCAN puts the magnetic metals Cr, Fe and Co too low in energy beside many of their compounds, so one that has been made can seem unstable, most of all where that element is among its competing phases.", "r²SCAN can give a metal moments that are too large, or that the real one lacks, and can choose the wrong order."], "values": {"log_moment_slope_with_log_volume": 0.86, "hydrostatic_bulk_modulus_GPa": 190}, "structure": {"cell": {"a": 6.295}, "sites": [["Hf", "4a", 0, 0, 0], ["Ti", "4b", 0.5, 0.5, 0.5], ["Co", "4c", 0.25, 0.25, 0.25], ["Ir", "4d", 0.75, 0.75, 0.75]], "relaxed_in": "r²SCAN", "starting_structure": "a calculated one from the Alexandria database"}, "ground_state": {"method": "r²SCAN", "program": "dft", "energy_above_hull_meV_per_atom": 30, "magnetic_order": "ferromagnetic"}, "notes_on_the_results": {"notes": ["With 2% less and more volume (steps of 0.02 in ln V), and the shape and atoms relaxed, in the same magnetic order, the pressure changes by +3.96 and −3.65 GPa, which is a bulk modulus of 190 GPa.", "The integral of the spin density's size, which is 0.56 μB per atom, changes by −1.73% when squeezed and by +1.70% when stretched, so d ln m/d ln V is 0.86. The net moment changes by −0.014 and +0.012 μB per formula unit."]}, "run_times": {"this_property": ["r²SCAN relaxation in a fixed cell, 3 runs (4 atoms, 15×15×15 k-mesh, spin-polarised, 1 step): 15 to 19 s each on 16 vCPUs (Intel Xeon), summing to 50 s."]}}